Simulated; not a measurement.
{"formula": "SrPtGe", "space_group": "P-6m2", "property": "band gap", "method": {"name": "HSE06, without phonons or spin–orbit coupling", "program": "dft", "known_error": "In our tests HSE06 closed several narrow gaps, of up to 0.3 eV, and an optical one of 0.75 eV. A zero can also be false where the real crystal has a lower symmetry."}, "structure": {"cell": {"a": 4.263, "c": 4.598}, "sites": [["Sr", "1a", 0, 0, 0], ["Pt", "1d", "1/3", "2/3", 0.5], ["Ge", "1f", "2/3", "1/3", 0.5]], "relaxed_in": "r²SCAN", "starting_structure": "a calculated one from the Alexandria database"}, "values": {"band_gap_eV": 0.0, "band_gap_with_spin_orbit_eV": null}, "ground_state": {"method": "r²SCAN", "program": "dft", "energy_above_hull_meV_per_atom": 85, "band_gap_eV": 0.0, "band_gap_with_spin_orbit_eV": 0.0, "magnetic_order": "none"}, "notes_on_the_results": {"notes": ["HSE06 with spin–orbit coupling wasn't run, since so plain a metal would have no gap with it either.", "The remaining notes are on the crystal's structure and ground state.", "The crystal lies 85 meV per atom above another structure of this formula, one from the Materials Project in space group P2_13."]}, "run_times": {"this_property": ["HSE06 single point with band energies (3 atoms, 294 k-points, bands at 8 k-points): 31 s on 16 vCPUs (Intel Xeon)."]}}